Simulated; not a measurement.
{"formula": "MgPdAu2", "space_group": "I-4m2", "property": "Bader charges", "method": {"name": "r²SCAN, with Bader's analysis of the density", "program": "our DFT code", "known_error": "In our tests on over 100 crystals, our DFT code's and VASP's mean charges of an element differed by 0.01 e in the median, and by about 0.3 e at most, in perchlorates, where our DFT code's match a calculation with all the electrons."}, "notes": ["A Bader charge is not an oxidation state: in a salt it's usually smaller, and in an alloy it also counts how the atoms share the space.", "Our own script averages the atoms' charges, and gives any maximum of the density on a bond between two like atoms of a non-metal or metalloid to those atoms.", "Electrons between the atoms, as in an electride, count as an atom's unless the density has a maximum there.", "The values leave out spin–orbit coupling."], "structure": {"cell": {"a": 4.041, "c": 8.091}, "sites": [["Mg", "2a", 0, 0, 0], ["Pd", "2c", 0, 0.5, 0.25], ["Au", "2b", 0, 0, 0.5], ["Au", "2d", 0, 0.5, 0.75]], "relaxed_in": "r²SCAN", "starting_structure": "a calculated one from the Alexandria database"}, "values": {"mean_charges_e": {"Mg": 1.64, "Pd": -0.39, "Au": -0.62}, "mean_basin_volumes_Å3": {"Mg": 5.5, "Pd": 18.4, "Au": 21.1}}, "ground_state": {"method": "r²SCAN", "program": "our DFT code", "energy_above_hull_meV_per_atom": 33, "magnetic_order": "none"}, "notes_on_the_results": {"notes": ["The remaining notes are on the crystal's structure and ground state.", "The crystal lies 33 meV per atom above another structure of this formula, one from Alexandria in space group P4/mmm."]}, "run_times": {"this_property": ["Our DFT code, r²SCAN single point with Bader charges (4 atoms, 3,200 k-points): 36 s on 4 vCPUs (Intel Xeon)."]}}